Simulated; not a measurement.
{"formula": "Ge2Te3", "space_group": "R-3m", "property": "Bader charges", "method": {"name": "r²SCAN+rVV10, with Bader's analysis of the density", "program": "our DFT code", "known_error": "In our tests on over 100 crystals, our DFT code's and VASP's mean charges of an element differed by 0.01 e in the median, and by about 0.3 e at most, in perchlorates, where our DFT code's match a calculation with all the electrons."}, "notes": ["Sites are numbered by element in the order of the structure's list, and are given only where an element's atoms differ by 0.05 e or more.", "A Bader charge is not an oxidation state: in a salt it's usually smaller, and in an alloy it also counts how the atoms share the space.", "Our own script averages the atoms' charges, and gives any maximum of the density on a bond between two like atoms of a non-metal or metalloid to those atoms.", "Electrons between the atoms, as in an electride, count as an atom's unless the density has a maximum there.", "The values leave out spin–orbit coupling."], "caution": "The crystal's structure or ground state is in some doubt; see the notes after the results.", "values": {"mean_charges_e": {"Ge": 0.41, "Te": -0.27}, "charges_of_unlike_sites_e": {"Te1": -0.31, "Te2": -0.25}, "mean_basin_volumes_Å3": {"Ge": 18.3, "Te": 33.7}}, "structure": {"cell": {"a": 3.971, "c": 30.276}, "sites": [["Ge", "6c", 0, 0, 0.3952], ["Te", "3a", 0, 0, 0], ["Te", "6c", 0, 0, 0.2194]], "relaxed_in": "r²SCAN+rVV10", "starting_structure": "a calculated one from the Alexandria database"}, "ground_state": {"method": "r²SCAN+rVV10", "program": "our DFT code", "energy_above_hull_meV_per_atom": 47, "magnetic_order": "none"}, "notes_on_the_results": {"notes": ["The remaining notes are on the crystal's structure and ground state.", "Another structure of this formula, one from Alexandria in space group P-31m, lies 28 meV per atom below the crystal."]}, "run_times": {"this_property": ["Our DFT code, r²SCAN+rVV10 single point with Bader charges (5 atoms, 722 k-points): 17 s on 4 vCPUs (AMD EPYC)."]}}